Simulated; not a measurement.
{"formula": "Ba2As", "space_group": "Cmce", "property": "plasma frequency and Fermi velocity", "method": {"name": "r²SCAN+rVV10", "program": "The DFT code and BoltzTraP2 26.3.1", "known_error": "In our tests on 28 metals, its plasma frequencies missed the measured ones by 13% in the median and were mostly too high, most of all in the magnets Fe and FeSn, at 1.7 and 2.6 times the measured."}, "notes": ["BoltzTraP2 interpolated the bands from 8092 irreducible k-points. The sums over the Fermi surface are at 300 K, without spin–orbit coupling. The plasma frequency is Drude's, unscreened. All electrons are taken to have one mean free path λ, which isn't calculated. Correlations that make electrons heavier are left out.", "These are the figures of the magnetic order that is given, and can change much with that order."], "caution": "Some of these results are doubtful; see the notes after them.", "values": {"plasma_frequency_eV": 0.79, "rms_fermi_velocity_1e5_m_per_s": 2.54, "resistivity_times_mean_free_path_1e-16_ohm_m2": 228, "lowest_plasma_frequency_eV": 0.24, "highest_plasma_frequency_eV": 1.29, "resistivity_times_mean_free_path_along_best_axis_1e-16_ohm_m2": 94.7, "resistivity_times_mean_free_path_along_worst_axis_1e-16_ohm_m2": null}, "structure": {"cell": {"a": 4.79, "b": 8.077, "c": 15.98}, "sites": [["Ba", "8f", 0, 0.1636, 0.3912], ["As", "4a", 0, 0, 0]], "relaxed_in": "r²SCAN+rVV10", "starting_structure": "a calculated one from the Alexandria database"}, "ground_state": {"method": "r²SCAN+rVV10", "program": "dft", "energy_above_hull_meV_per_atom": 59, "magnetic_order": "antiferromagnetic"}, "notes_on_the_results": {"notes": ["The plasma frequency is 1.29 eV along a, 0.42 along c and 0.24 along b, with a root mean square of 0.79. On their own k-mesh, these sums have 0.19 states per eV and atom at the Fermi level.", "The resistivity times λ is 94.7 × 10⁻¹⁶ Ω m² along a, 581 along c and 1100 along b, with a harmonic mean of 228. A product of over 999 isn't given as a value, since it is only rough, and the k-mesh's noise can make it far too low.", "In this method it has few carriers, whose number rests on a slight overlap of the bands, so these figures are only rough.", "The remaining notes are on the crystal's structure and ground state.", "Each spin is spread over several atoms or lies between them. The spin density's absolute value adds up to 0.67 μB per formula unit, and the moments within atomic spheres, without their signs, to 0.01. The state that counts as parallel spins has a net moment of 0.83 μB per formula unit. DFT often gives a metal weak moments that the real one lacks, so this one's may not be real."]}, "run_times": {"this_property": ["r²SCAN+rVV10 single point with band energies, 2 runs (12 atoms, 162 k-points, spin-polarised): 4.1 min (bands at 70 k-points) and 4.7 min (bands at 32 k-points) on 4 vCPUs (Intel Xeon).", "r²SCAN+rVV10 single point with band energies, 23 runs (12 atoms, 162 k-points, spin-polarised): from 81 s (bands at 176 k-points) to 8.0 min (bands at 899 k-points) on 16 vCPUs (Intel Xeon), summing to 96 min.", "BoltzTraP2, band interpolation and Boltzmann transport, 6 runs (12 atoms): from 2 s (12 bands, 32 irreducible k-points) to 69 s (16 bands, 3,000 irreducible k-points) on 4 vCPUs (AMD EPYC), summing to 95 s.", "BoltzTraP2, band interpolation and Boltzmann transport (12 atoms, 16 bands, 8,092 irreducible k-points): 4.6 min on 32 vCPUs (AMD EPYC).", "Together these used 29 vCPU-hours."]}}